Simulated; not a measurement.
{"formula": "NbZn16", "space_group": "Cmcm", "property": "electric field gradients and quadrupole couplings", "method": {"name": "r²SCAN", "program": "dft", "known_error": "In our tests on 74 crystals, 83 quadrupole couplings of various elements lay typically 10% from the measured ones, and within 25% four times in five, though small ones can be far off."}, "notes": ["The gradients are for atoms at rest. Vzz is the tensor's principal value of largest size. A coupling is the size of eQVzz/h, for the isotope's tabulated quadrupole moment Q (Stone, IAEA, INDC(NDS)-0833, 2021). A site's number counts its element's sites in the structure's order."], "caution": "Some of these results are doubtful; see the notes after them.", "structure": {"cell": {"a": 7.622, "b": 11.278, "c": 11.468}, "sites": [["Nb", "4c", 0, 0.0472, 0.25], ["Zn", "4a", 0, 0, 0], ["Zn", "4c", 0, 0.2907, 0.25], ["Zn", "8f", 0, 0.1769, 0.64], ["Zn", "8f", 0, 0.3808, 0.533], ["Zn", "8g", 0.1628, 0.6423, 0.25], ["Zn", "16h", 0.1681, 0.1869, 0.0692], ["Zn", "16h", 0.2041, 0.4464, 0.1331]], "relaxed_in": "r²SCAN", "starting_structure": "a calculated one from the Materials Project"}, "values": {"sites": {"Nb": {"Vzz_1e21_V_per_m2": -0.84, "asymmetry": 0.38, "Vzz_axis": "along b (towards a neighbouring Zn)", "isotope": "93Nb", "quadrupole_coupling_size_MHz": 6.5, "highest_NQR_line_MHz": 1.07}, "Zn1": {"Vzz_1e21_V_per_m2": -5.48, "asymmetry": 0.83, "isotope": "67Zn", "quadrupole_coupling_size_MHz": 16.2, "highest_NQR_line_MHz": 4.4}, "Zn2": {"Vzz_1e21_V_per_m2": -5.92, "asymmetry": 0.47, "isotope": "67Zn", "quadrupole_coupling_size_MHz": 17.5, "highest_NQR_line_MHz": 5.03}, "Zn3": {"Vzz_1e21_V_per_m2": 4.16, "asymmetry": 0.72, "isotope": "67Zn", "quadrupole_coupling_size_MHz": 12.3, "highest_NQR_line_MHz": 3.4}, "Zn4": {"Vzz_1e21_V_per_m2": 1.0, "asymmetry": 0.57, "isotope": "67Zn", "quadrupole_coupling_size_MHz": 2.96, "highest_NQR_line_MHz": 0.841}, "Zn5": {"Vzz_1e21_V_per_m2": -4.65, "asymmetry": 0.82, "isotope": "67Zn", "quadrupole_coupling_size_MHz": 13.7, "highest_NQR_line_MHz": 3.73}, "Zn6": {"Vzz_1e21_V_per_m2": -4.08, "asymmetry": 0.77, "isotope": "67Zn", "quadrupole_coupling_size_MHz": 12.0, "highest_NQR_line_MHz": 3.31}, "Zn7": {"Vzz_1e21_V_per_m2": -4.1, "asymmetry": 0.42, "isotope": "67Zn", "quadrupole_coupling_size_MHz": 12.1, "highest_NQR_line_MHz": 3.51}}}, "ground_state": {"method": "r²SCAN", "program": "dft", "energy_above_hull_meV_per_atom": 0, "magnetic_order": "none"}, "notes_on_the_results": {"notes": ["At Nb, a coarser mesh of k-points changes the gradient by 6%.", "By Löwdin's projections, Nb's d orbitals hold 5.46 electrons, and dxy + dx²−y² − (dxz + dyz)/2 − dz² is 0.00, with z along the axis of Vzz. These counts move charge from anions to cations, so they compare only between sites with like neighbours, and to about 0.03 electron. A positive imbalance makes Vzz more positive, but uneven p orbitals, which aren't counted, often outweigh it.", "At Zn1, Zn2, Zn3, Zn4, Zn5, Zn6 and Zn7, a coarser mesh of k-points may change the gradient by up to a quarter, or by 0.04 × 10²¹ V/m² where it is small.", "Where the asymmetry is near 1, Vzz's sign and axis say little."]}, "run_times": {"this_property": ["r²SCAN single point with electric field gradients, 2 runs (34 atoms): 25 s (108 k-points) and 37 s (240 k-points) on 16 vCPUs (AMD EPYC).", "r²SCAN single point (34 atoms, 180 k-points): 63 s on 16 vCPUs (AMD EPYC).", "Together these used 33 vCPU-minutes."]}}